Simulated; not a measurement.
{"formula": "TlBiSnBr6", "space_group": "P4_2nm", "property": "orbital make-up of the electronic states", "method": {"name": "r²SCAN+rVV10, with Löwdin's projections of the states", "program": "our DFT code", "known_error": "In our tests on 61 crystals, our DFT code and VASP agreed within 0.05 eV on a centre and 1 point on a share nine times in ten, but another choice of orbitals often changes a share by 10 to 60% of itself, and typically moves a centre by 0.1 eV, or by 0.3 for an early metal's d and 0.7 for a metal's p."}, "notes": ["Our DFT code projects the states on free atoms' orbitals, made orthogonal by Löwdin's method, and our own script averages over energy, so counts and shares are approximate.", "A shell's centre is the mean energy of the middle 80% of its filled states, over all its element's atoms, and its marks are the means around their 10% and 90% points. Its count includes its share of the bonds, so a formally empty shell has one too.", "Energies are from the valence-band top, and states are counted down to −17 eV. A shell may have gaps between its marks, so its centre is a mean and needn't be a level. Weight in a distant band can pull a mark far out, and the centre too.", "The shares of the highest filled and the lowest empty state are means over any states that are degenerate with them. Those within 0.3 eV can differ, since a flatter band nearby can outweigh that state.", "The rest of the states lies in shells that aren't named, such as most elements' outer s, or in no orbital, as between the atoms.", "These states are calculated without spin–orbit coupling, which would split Bi 6p, Br 4p, Sn 5p and Tl 6p.", "The remaining notes are on the crystal's structure and ground state.", "Without spin–orbit coupling, the gap in r²SCAN+rVV10 of a compound of Pb, Bi or Po can be far wider than the real one, as it is in PbTe and Bi₂Te₃.", "With spin–orbit coupling a gap in r²SCAN+rVV10 is usually too narrow, so it needn't be nearer the real one than the gap without."], "values": {"filled_shells": {"Tl 6s": {"electrons_per_atom": 2.0, "centre_eV": -3.91, "lower_mark_eV": -5.3, "upper_mark_eV": -0.8}, "Tl 6p": {"electrons_per_atom": 0.8, "centre_eV": null, "lower_mark_eV": null, "upper_mark_eV": -1.8}, "Bi 6s": {"electrons_per_atom": 2.0, "centre_eV": -10.37, "lower_mark_eV": -13.5, "upper_mark_eV": -4.1}, "Bi 6p": {"electrons_per_atom": 2.0, "centre_eV": null, "lower_mark_eV": null, "upper_mark_eV": -2.7}, "Sn 5s": {"electrons_per_atom": 1.9, "centre_eV": -5.3, "lower_mark_eV": -7.6, "upper_mark_eV": -0.5}, "Sn 5p": {"electrons_per_atom": 1.4, "centre_eV": null, "lower_mark_eV": null, "upper_mark_eV": -2.4}, "Br 4p": {"electrons_per_atom": 5.4, "centre_eV": -2.38, "lower_mark_eV": -4.4, "upper_mark_eV": -1.3}}, "shares_within_0.3_eV_of_the_valence_band_top_percent": {"Br 4p": 64, "Sn 5s": 21, "Tl 6s": 7, "Bi 6s": 3, "Bi 6p": 2, "Sn 5p": 1, "the rest": 2}, "shares_within_0.3_eV_of_the_conduction_band_bottom_percent": {"Bi 6p": 39, "Sn 5p": 26, "Br 4p": 14, "Tl 6p": 9, "Sn 5s": 1, "the rest": 11}, "shares_of_the_highest_filled_state_percent": {"Br 4p": 65, "Sn 5s": 20, "Tl 6s": 9, "Bi 6s": 4, "Bi 6p": 1, "the rest": 1}, "shares_of_the_lowest_empty_state_percent": {"Bi 6p": 37, "Sn 5p": 26, "Tl 6p": 14, "Br 4p": 9, "the rest": 13}}, "structure": {"cell": {"a": 7.208, "c": 13.065}, "sites": [["Tl", "2a", 0, 0, 0], ["Bi", "2a", 0, 0, 0.3335], ["Sn", "2a", 0, 0, 0.6715], ["Br", "4c", 0.184, 0.184, 0.5017], ["Br", "4c", 0.21, 0.21, 0.1861], ["Br", "4c", 0.2214, 0.2214, 0.8236]], "relaxed_in": "r²SCAN+rVV10", "starting_structure": "a calculated one from the Alexandria database"}, "ground_state": {"method": "r²SCAN+rVV10", "program": "our DFT code", "energy_above_hull_meV_per_atom": 73, "magnetic_order": "none"}, "notes_on_the_results": {"notes": ["Part of Tl 6p lies far down, among the s bands, which pull its lower mark down to −14.9 eV, and can pull its centre too, which comes out at −5.08 eV, so neither is given as a value.", "Part of Bi 6p lies far down, among the s bands, which pull its lower mark down to −13.2 eV, and can pull its centre too, which comes out at −4.78 eV, so neither is given as a value.", "Part of Sn 5p lies far down, among the s bands, which pull its lower mark down to −14.7 eV, and can pull its centre too, which comes out at −4.63 eV, so neither is given as a value."]}, "run_times": {"this_property": ["Our DFT code, r²SCAN+rVV10 single point with density of states (18 atoms, 48 k-points, 320-point k-mesh for the density of states): 70 s on 16 vCPUs (Intel Xeon)."]}}